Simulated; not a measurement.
{"formula": "CsPO3", "space_group": "P2_1/c", "property": "refractive index and optical absorption", "method": {"name": "r²SCAN by independent particles, moved to HSE06's gap, without excitons, local fields, phonons or spin–orbit coupling", "program": "dft", "known_error": "In our tests on 54 crystals with direct gaps over 1.2 eV, it missed the refractive index measured below the gap by 3% on average, while Abbe numbers were about a quarter too high, and absorption near the edge was often only half the measured."}, "notes": ["The onsets share the error of HSE06's gap. In our tests on 19 crystals other than halides to which it gave over 6 eV, HSE06 missed the measured gap, mostly an edge of absorption, by 0.65 eV on average, and was usually too narrow.", "The remaining notes are on the crystal's structure and ground state.", "The gap in r²SCAN is typically 20 to 30% too narrow, by our tests."], "structure": {"cell": {"a": 6.834, "b": 4.321, "c": 13.814, "beta": 113.68}, "sites": [["Cs", "4e", 0.184, 0.1333, 0.4093], ["P", "4e", 0.3692, 0.5032, 0.6821], ["O", "4e", 0.1682, 0.1394, 0.1787], ["O", "4e", 0.3757, 0.6472, 0.5857], ["O", "4e", 0.4388, 0.748, 0.2779]], "relaxed_in": "r²SCAN", "starting_structure": "a calculated one from the Materials Project"}, "values": {"refractive_index_at_long_wavelengths": 1.57, "electronic_permittivity": 2.47, "refractive_index_at_589_nm": 1.58, "refractive_index_at_589_nm_by_polarisation": {"along b": 1.57, "at 55° from a": 1.58, "at 32° from c": 1.6}, "birefringence_at_long_wavelengths": 0.021, "birefringence_at_589_nm": 0.022, "abbe_number": 76, "onset_of_direct_absorption_at_1_per_μm_eV": 7.74, "onset_above_band_gap_eV": 0.62, "onset_of_direct_absorption_at_10_per_μm_eV": 8.81, "direct_absorption_at_589_nm_per_μm": 0, "efficiency_of_an_ideal_solar_cell_0.5_μm_thick_by_direct_absorption_percent": 0.0}, "ground_state": {"method": "r²SCAN", "program": "dft", "energy_above_hull_meV_per_atom": 0, "magnetic_order": "none"}, "notes_on_the_results": {"notes": ["Every transition is moved up by 1.04 eV, which makes the least direct gap 7.13 eV, as in HSE06. That is also its band gap, to within 0.02 eV.", "The transition across r²SCAN's least direct gap, at Γ, is forbidden or nearly so: its Kane energy 2|p|²/m is under 0.01 eV. The first transition at that point whose mean Kane energy is 1 eV or more lies 1.13 eV higher.", "Direct absorption that is under 1 per μm, but can still matter in a thick piece, begins at the least direct gap of 7.13 eV.", "Some polarisation reaches 1 per μm at 7.66 eV, and at 8.23 eV all of them do, a spread of 0.57 eV. The first polarisation lies along b and the last at 55° from a, 90° apart.", "Up to 14 eV, the mean ε₂, smoothed by 0.1 eV, has peaks of 2.4 at 10.2 eV and 2.3 at 11.1 eV."]}, "run_times": {"this_property": ["HSE06 single point with band energies (20 atoms, 18 k-points, bands at 7 k-points): 70 s on 16 vCPUs (Intel Xeon).", "r²SCAN single point with independent-particle optics (20 atoms, 60 k-points, 30-point k-mesh for the optics, 143 bands, k·p interpolation between the k-points): 72 s on 4 vCPUs (Intel Xeon).", "r²SCAN single point with independent-particle optics (20 atoms, 60 k-points, 1 k-point for the optics, 49 empty bands): 36 s on 4 vCPUs (Intel Xeon).", "Together these used 26 vCPU-minutes."]}}